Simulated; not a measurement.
{"formula": "La4CoCu3", "space_group": "Pmm2", "property": "Bader charges", "method": {"name": "r²SCAN, with Bader's analysis of the density", "program": "our DFT code", "known_error": "In our tests on over 100 crystals, our DFT code's and VASP's mean charges of an element differed by 0.01 e in the median, and by about 0.3 e at most, in perchlorates, where our DFT code's match a calculation with all the electrons."}, "notes": ["Sites are numbered by element in the order of the structure's list, and are given only where an element's atoms differ by 0.05 e or more.", "A Bader charge is not an oxidation state: in a salt it's usually smaller, and in an alloy it also counts how the atoms share the space.", "Our own script averages the atoms' charges, and gives any maximum of the density on a bond between two like atoms of a non-metal or metalloid to those atoms.", "Electrons between the atoms, as in an electride, count as an atom's unless the density has a maximum there.", "The remaining notes are on the crystal's structure and ground state.", "r²SCAN puts the magnetic metals Cr, Fe and Co too low in energy beside many of their compounds, so one that has been made can seem unstable, most of all where that element is among its competing phases.", "r²SCAN can give a metal moments that are too large, or that the real one lacks, and can choose the wrong order."], "values": {"mean_charges_e": {"La": 1.1, "Co": -1.15, "Cu": -1.09}, "charges_of_unlike_sites_e": {"La1": 1.1, "La2": 1.14, "La3": 1.09, "La4": 1.08}, "mean_basin_volumes_Å3": {"La": 25.8, "Co": 22.9, "Cu": 23.2}}, "structure": {"cell": {"a": 3.929, "b": 4.6, "c": 10.832}, "sites": [["La", "1a", 0, 0, 0], ["La", "1b", 0, 0.5, 0.29], ["La", "1c", 0.5, 0, 0.5214], ["La", "1d", 0.5, 0.5, 0.7904], ["Co", "1a", 0, 0, 0.7297], ["Cu", "1b", 0, 0.5, 0.5874], ["Cu", "1c", 0.5, 0, 0.2098], ["Cu", "1d", 0.5, 0.5, 0.0859]], "relaxed_in": "r²SCAN", "starting_structure": "a calculated one from the Alexandria database"}, "ground_state": {"method": "r²SCAN", "program": "our DFT code", "energy_above_hull_meV_per_atom": 55, "magnetic_order": "ferrimagnetic"}, "notes_on_the_results": {"notes": ["The remaining notes are on the crystal's structure and ground state.", "Against the structure on which the magnetic orders were first compared, the lowest one's relaxation shifts atoms by up to 0.07 Å."]}, "run_times": {"this_property": ["Our DFT code, r²SCAN single point with Bader charges (16 atoms, 240 k-points, spin-polarised): 36 min on 16 vCPUs (AMD EPYC)."]}}